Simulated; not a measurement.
{"formula": "Zr2Cu2Si2AsP", "space_group": "P4mm", "property": "orbital make-up of the electronic states", "method": {"name": "r²SCAN, with Löwdin's projections of the states", "program": "our DFT code", "known_error": "In our tests on 61 crystals, our DFT code and VASP agreed within 0.05 eV on a centre and 1 point on a share nine times in ten, but another choice of orbitals often changes a share by 10 to 60% of itself, and typically moves a centre by 0.1 eV, or by 0.3 for an early metal's d and 0.7 for a metal's p."}, "notes": ["Our DFT code projects the states on free atoms' orbitals, made orthogonal by Löwdin's method, and our own script averages over energy, so counts and shares are approximate.", "A shell's centre is the mean energy of the middle 80% of its filled states, over all its element's atoms, and its marks are the means around their 10% and 90% points. Its count includes its share of the bonds, so a formally empty shell has one too.", "Energies are from the Fermi level, and states are counted down to −12 eV, or −17 for Zr 4d, Si 3p, As 4s, As 4p and P 3p. A shell may have gaps between its marks, so its centre is a mean and needn't be a level. Weight in a distant band can pull a mark far out, and the centre too.", "Densities of states are of both spins, and are converged to about 5%, except beside narrow peaks and in dips. Those at the Fermi level are averaged over about 0.1 eV, so beside a steep edge they take in its tail.", "The rest of the states lies in shells that aren't named, such as most elements' outer s, or in no orbital, as between the atoms. Most metals' empty p shells aren't projected on, so their neighbours' counts and shares take in part of that weight."], "structure": {"cell": {"a": 3.614, "c": 9.618}, "sites": [["Zr", "1a", 0, 0, 0], ["Zr", "1b", 0.5, 0.5, 0.4495], ["Cu", "2c", 0.5, 0, 0.7365], ["Si", "2c", 0.5, 0, 0.2252], ["As", "1a", 0, 0, 0.555], ["P", "1b", 0.5, 0.5, 0.8995]], "relaxed_in": "r²SCAN", "starting_structure": "a calculated one from the Open Quantum Materials Database"}, "values": {"filled_shells": {"Zr 4d": {"electrons_per_atom": 3.2, "centre_eV": -3.12, "lower_mark_eV": -8.1, "upper_mark_eV": -1.1}, "Cu 3d": {"electrons_per_atom": 9.7, "centre_eV": -3.87, "lower_mark_eV": -5.3, "upper_mark_eV": -2.4}, "Si 3p": {"electrons_per_atom": 2.8, "centre_eV": -3.8, "lower_mark_eV": null, "upper_mark_eV": -1.4}, "As 4s": {"electrons_per_atom": 1.5, "centre_eV": -12.23, "lower_mark_eV": -13.1, "upper_mark_eV": -8.1}, "As 4p": {"electrons_per_atom": 3.9, "centre_eV": -4.24, "lower_mark_eV": -6.6, "upper_mark_eV": -1.5}, "P 3p": {"electrons_per_atom": 4.0, "centre_eV": -4.47, "lower_mark_eV": -6.8, "upper_mark_eV": -1.5}}, "states_at_the_fermi_level_per_eV_per_atom": 0.15, "mean_states_per_eV_per_atom_in_ranges_from_the_fermi_level": {"−1.5 to 0 eV": 0.26, "−0.3 to 0 eV": 0.11, "0 to 0.3 eV": 0.18, "0 to 1.5 eV": 0.32}, "shares_at_the_fermi_level_percent": {"Zr 4d": 46, "Si 3p": 21, "P 3p": 8, "As 4p": 8, "Cu 3d": 7, "the rest": 11}, "states_at_the_fermi_level_per_eV_per_atom_of_its_element": {"Zr 4d": 0.27, "Cu 3d": 0.038, "Si 3p": 0.12, "As 4s": 0.003, "As 4p": 0.09, "P 3p": 0.097}}, "ground_state": {"method": "r²SCAN", "program": "our DFT code", "energy_above_hull_meV_per_atom": 45, "magnetic_order": "none"}, "notes_on_the_results": {"notes": ["Part of Si 3p lies far down, among the s bands, which pull its lower mark down to −8.8 eV, so that isn't given as a value.", "Within 1.5 eV of the Fermi level the density of states, per eV and atom and averaged over about 0.1 eV, is highest (0.57) at the lower end of that range. Within 1.5 eV of the Fermi level it is lowest (0.10) at −0.20 eV."]}, "run_times": {"this_property": ["Our DFT code, r²SCAN single point with density of states (8 atoms, 400 k-points, 2,268-point k-mesh for the density of states): 19 s on 16 vCPUs (AMD EPYC)."]}}